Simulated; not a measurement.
{"formula": "UNiC2", "space_group": "P4/nmm", "property": "band gap", "method": {"name": "HSE06, without phonons or spin–orbit coupling", "program": "dft", "known_error": "In our tests HSE06 closed several narrow gaps, of up to 0.3 eV, and an optical one of 0.75 eV. A zero can also be false where the real crystal has a lower symmetry."}, "notes": ["The remaining notes are on the crystal's structure and ground state.", "A partly filled 5f shell has several states in r²SCAN, and a calculation can end in one that is up to 0.1 eV per atom above the lowest, with another gap and another ranking of the magnetic orders. In our tests, r²SCAN's volumes for metals with moments on uranium ran from 4% too small to 7% too large. In our tests against measurement, r²SCAN bound uranium's carbides too weakly, by 0.05 to 0.3 eV per atom, and most where they have least carbon.", "DFT can miss strong correlation in the 5f bands of uranium, so the real states at the Fermi level may be quite different.", "r²SCAN can give a metal moments that are too large, or that the real one lacks, and can choose the wrong order."], "caution": "Some of these results are doubtful; see the notes after them.", "structure": {"origin_choice": 2, "cell": {"a": 3.495, "c": 7.361}, "sites": [["U", "2c", 0.25, 0.25, 0.3208], ["Ni", "2a", 0.75, 0.25, 0], ["C", "2c", 0.25, 0.25, 0.6398], ["C", "2c", 0.25, 0.25, 0.8364]], "relaxed_in": "r²SCAN", "starting_structure": "a calculated one from the Materials Project"}, "values": {"band_gap_eV": 0.0}, "ground_state": {"method": "r²SCAN", "program": "dft", "energy_above_hull_meV_per_atom": 20, "band_gap_eV": 0.0, "band_gap_with_spin_orbit_eV": 0.0, "magnetic_order": "ferromagnetic"}, "notes_on_the_results": {"notes": ["Neither spin has a gap at the Fermi level in HSE06.", "HSE06's state is the lower of two that were found with the d or f orbitals filled differently, by 24 meV per atom.", "The remaining notes are on the crystal's structure and ground state.", "The ground state's moments on uranium are the spins alone, without the orbital moments that spin–orbit coupling brings. The real moments on uranium, and their order, may be quite different, and in many such metals they vanish."]}, "run_times": {"this_property": ["HSE06 single point with band energies, 3 runs (8 atoms, 216 k-points, bands at 6 k-points, spin-polarised): 3.5 to 14 min each on 16 vCPUs (AMD EPYC), summing to 24 min.", "PBEsol+U single point, 3 runs (8 atoms, 36 k-points, spin-polarised): 7 to 9 s each on 4 vCPUs (AMD EPYC), summing to 25 s.", "PBEsol+U search for the lowest filling of the orbitals (8 atoms, 36 k-points, spin-polarised, light settings): 12 s on 4 vCPUs (AMD EPYC).", "Together these used 6.5 vCPU-hours."]}}